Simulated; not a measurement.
{"formula": "Sr4Zr4O11", "space_group": "P1", "property": "lattice thermal conductivity", "of": {"temperature_K": 300}, "method": {"name": "the phonons' Boltzmann equation with three-phonon, four-phonon and isotope scattering, and wave-like tunnelling between branches, on forces from r²SCAN", "program": "The DFT code, phono3py 4.13 and FourPhonon 1.3, with our own scripts for the force constants", "known_error": "In our test of r²SCAN near 300 K on 7 crystals with such strongly damped phonons, it was typically a factor of 1.4 from the measured value, and mostly too low."}, "notes": ["The crystal is taken as perfectly ordered, and any mixing of its elements on one kind of site, as in a solid solution, would usually lower the conductivity, and greatly if their masses differ widely.", "The conductivity is a mean over directions, for the perfect lattice as it is at 0 K, whether or not that survives to this temperature.", "The force constants were fitted to the forces in 296 randomly displaced supercells, with Born charges found by perturbation theory with r²SCAN.", "The strongest bonds set the cubic forces' share, which says little of a loosely held atom.", "The carriers' medians are weighted by the heat that each mode carries, and that of the free path needn't be the product of the other two. These medians follow whichever modes still carry the heat, so more scattering can raise them.", "Branches are counted from the lowest at each wavevector.", "The phonons' mesh has 405 wavevectors, and a listed mode's share of the heat is that of all its equivalent wavevectors together. The modes nearest Γ also stand for the longer waves that the mesh misses, so their shares, and those of the lowest frequencies, depend on the mesh.", "Tunnelling between branches is in the conductivity, and is left out of the shares of the heat and of the medians.", "An element's sites are numbered in the order in which the structure lists them.", "Wavevectors q are in the reciprocal axes of the conventional cell."], "caution": "Some of these results are doubtful; see the notes after them.", "values": {"conductivity_W_per_m_K": 2.3, "conductivity_by_axis_W_per_m_K": {"a": 2.3, "b": 2.2, "c": 2.3}, "principal_conductivities_W_per_m_K": [2.0, 2.3, 2.6], "isotopically_pure_conductivity_W_per_m_K": 2.3, "conductivity_in_100_nm_grains_W_per_m_K": 1.9, "conductivity_by_axis_within_one_100_nm_grain_W_per_m_K": {"a": 1.9, "b": 1.8, "c": 1.9}, "frequency_below_which_heat_is_carried_in_100_nm_grains_cm-1": {"50%": 67, "90%": 324}, "percent_of_heat_by_the_lowest_three_branches_in_100_nm_grains": 59, "lattice_thermal_diffusivity_mm2_per_s": 0.96, "isochoric_heat_capacity_MJ_per_m3_K": 2.36, "heat_carriers": {"median_free_path_nm": 23, "median_speed_km_per_s": 3.2, "median_lifetime_ps": 5.0, "percent_of_heat_capacity_that_carries_half_the_heat": 0.34}, "frequency_below_which_heat_is_carried_cm-1": {"50%": 53, "90%": 269}, "percent_of_heat_by_frequency_cm-1": {"0 to 50": 47, "50 to 100": 25, "100 to 150": 6, "150 to 200": 6, "200 to 250": 4, "250 to 300": 2, "300 to 350": 2, "350 to 400": 2, "over 400": 5}, "percent_of_heat_by_branch": {"1": 22, "2": 31, "3": 16, "4": 2, "5": 1, "6": 0, "7 to 57": 28}, "modes_that_carry_the_most_heat": [{"branch": 2, "at": "q = (0, 1/9, 0)", "equivalent_wavevectors": 2, "frequency_cm-1": 25, "speed_km_per_s": 3.9, "lifetime_ps": 36, "percent_of_heat": 4.1}, {"branch": 2, "at": "q = (1/9, 0, 0)", "equivalent_wavevectors": 2, "frequency_cm-1": 25, "speed_km_per_s": 3.8, "lifetime_ps": 37, "percent_of_heat": 4.1}, {"branch": 3, "at": "q = (1/9, 0, 0)", "equivalent_wavevectors": 2, "frequency_cm-1": 42, "speed_km_per_s": 6.4, "lifetime_ps": 13, "percent_of_heat": 4.1}, {"branch": 2, "at": "q = (0, 0, 1/5)", "equivalent_wavevectors": 2, "frequency_cm-1": 33, "speed_km_per_s": 3.8, "lifetime_ps": 24, "percent_of_heat": 3.7}, {"branch": 3, "at": "q = (0, 1/9, 0)", "equivalent_wavevectors": 2, "frequency_cm-1": 41, "speed_km_per_s": 6.1, "lifetime_ps": 12, "percent_of_heat": 3.3}, {"branch": 1, "at": "q = (0, 0, 1/5)", "equivalent_wavevectors": 2, "frequency_cm-1": 30, "speed_km_per_s": 3.5, "lifetime_ps": 24, "percent_of_heat": 3.2}, {"branch": 1, "at": "q = (0, 1/9, 0)", "equivalent_wavevectors": 2, "frequency_cm-1": 24, "speed_km_per_s": 3.6, "lifetime_ps": 24, "percent_of_heat": 2.4}, {"branch": 3, "at": "q = (0, 0, 1/5)", "equivalent_wavevectors": 2, "frequency_cm-1": 57, "speed_km_per_s": 6.5, "lifetime_ps": 4.9, "percent_of_heat": 2.2}], "heat_capacity_weighted_anharmonic_linewidth_percent_of_frequency": 4.6, "cubic_forces_at_classical_thermal_displacements_percent_of_harmonic": 15, "four_phonon_percent_of_heat_carrying_phonons_scattering": 14, "tunnelling_percent_of_conductivity": 32}, "structure": {"cell": {"a": 5.814, "b": 5.828, "c": 8.22, "alpha": 89.85, "beta": 89.99, "gamma": 90.02}, "sites": [["Sr", "1a", 0, 0, 0], ["Sr", "1a", 0.0069, 0.0442, 0.499], ["Sr", "1a", 0.5013, 0.5521, 0.4999], ["Sr", "1a", 0.5124, 0.4985, 0.0065], ["Zr", "1a", 0.0032, 0.5232, 0.7533], ["Zr", "1a", 0.0079, 0.5227, 0.2521], ["Zr", "1a", 0.5043, 0.0225, 0.7543], ["Zr", "1a", 0.5052, 0.0242, 0.253], ["O", "1a", 0.0782, 0.5422, 0.0039], ["O", "1a", 0.2235, 0.8064, 0.2934], ["O", "1a", 0.2296, 0.7948, 0.7117], ["O", "1a", 0.2938, 0.31, 0.289], ["O", "1a", 0.4327, 0.0345, 0.0045], ["O", "1a", 0.5735, 0.014, 0.5061], ["O", "1a", 0.7272, 0.7453, 0.7972], ["O", "1a", 0.7224, 0.7385, 0.2227], ["O", "1a", 0.7749, 0.2488, 0.7937], ["O", "1a", 0.7926, 0.2374, 0.2154], ["O", "1a", 0.9391, 0.5, 0.5057]], "relaxed_in": "r²SCAN", "starting_structure": "a calculated one from the Open Quantum Materials Database"}, "ground_state": {"method": "r²SCAN", "program": "dft", "energy_above_hull_meV_per_atom": 58, "magnetic_order": "none"}, "notes_on_the_results": {"notes": ["The direction of the lowest principal value lies 43° from b.", "The conductivity would be 12% higher without four-phonon scattering, and unchanged in the relaxation-time approximation.", "Our own correction for the longest sound waves, which phono3py's mesh samples poorly, gives 12% of the conductivity.", "The grains' walls are taken to scatter every phonon. The conductivity in grains includes 0.73 W/(m K) of tunnelling, which was calculated again with the walls' scattering added to the modes' widths. The values by axis within one grain include tunnelling.", "Tunnelling isn't calculated again for the mean values without four-phonon scattering and with one isotope of each element, but is held at 0.73 W/(m K).", "By the fitted force constants, the lowest optical mode at Γ is 75 cm⁻¹, with 57% of its kinetic energy on Sr (26% on Sr4 and 20% on Sr2) and 39% on O (14% on O7); and the lowest mode of the waves that double the cell, at q = (0, 0, 1/2), is 58 cm⁻¹, with 54% of its kinetic energy on Sr (16% on Sr4 and 14% on Sr2), 24% on Zr (11% on Zr2 and 11% on Zr4) and 22% on O. A mode can be low because its atoms are heavy, so these shares needn't show which atom is held most loosely.", "At 300 K its phonons are strongly damped. Heat then also shifts their frequencies, which is left out, and can change the value by a third or more.", "A separate calculation of its harmonic spectrum, by frozen waves, found no imaginary mode at its own wavevectors.", "The remaining notes are on the crystal's structure and ground state.", "At its size, the gap in r²SCAN is typically 20 to 40% too narrow, by our tests, and can be under half the real one."]}, "run_times": {"this_property": ["Drawing of randomly displaced supercells: 11 s on 4 vCPUs (Intel Xeon).", "r²SCAN single point, 300 runs: from 6 s (57 atoms, 6 k-points) to 58 s (95 atoms, 2×2×2 k-mesh) on 16 vCPUs, summing to 93 min.", "r²SCAN DFPT permittivity and Born charges with their ground state (19 atoms, 150 k-points, further k-points of its own for the field's response): 3.8 min on 16 vCPUs (Intel Xeon).", "phono3py and FourPhonon, phonon Boltzmann transport with three-phonon scattering and randomly sampled four-phonon processes, after a fit of force constants to given forces (19 atoms, 405 three-phonon q-points): 43 min on 32 vCPUs (Intel Xeon).", "Together these used 49 vCPU-hours."]}}